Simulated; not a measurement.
{"material": "Pd₃Pb on β-Ga₂O₃(001)", "family": "contacts to zinc oxide and gallium oxide", "design": {"semiconductor": "beta-Ga2O3", "face": "(001)", "contact": "Pd3Pb"}, "name": "Pd₃Pb on β-Ga₂O₃(001)", "semiconductor": "beta-Ga2O3", "semiconductor_face": "(001)", "contact": "Pd3Pb", "contact_structure": "relaxed from COD 1538795", "contact_space_group": "Pm-3m", "spin": "none, so any magnetic order is left out", "terminating_element": null, "segregated_element": null, "method": "Periodic cells of alternating semiconductor and contact, each with two interfaces and its own orientation of the contact, which takes the strain. The learned potential PET-MAD chose each cell's endings and arrangement. The DFT code then relaxed all but the semiconductor's middle in r²SCAN (PAW, 480 eV). A barrier joins r²SCAN's Fermi level to the bulk's HSE06 band edges through the electrostatic potential in that middle. It and the interface energy are means of the cell's two interfaces. The interface energy is against the bulk semiconductor and the strained contact, whose strain energy is the learned potential's, at the chemical potentials given, which are in the middle of any range that is left free, and against the pure element for any added atoms. That with no reservoir has each cell at the potentials that favour it least, of those that the two crystals allow. A relaxation has settled once its forces are under 0.12 eV/Å and the next step promises under 0.03 eV, or once they are under 0.35 eV/Å and two steps have gained under 0.03 eV.", "check_against_measurements": {"summary": "This method failed its comparison with measurements on such contacts. Against published electron barriers of 28 contacts on ZnO and β-Ga₂O₃, it was 0.57 eV off (root mean square), and 0.28 eV too low on average. The difference between two contacts was 0.75 eV off, which is worse than the 0.25 eV of predicting none, as it makes barriers vary with the metal far more than measured ones do. Compounds and interface energies are unchecked. That comparison came before the search was made to favour stoichiometric faces, and a rerun of most of its cases was still worse than predicting none. The calculated gaps of ZnO and β-Ga₂O₃ are only 2.50 and 4.19 eV, against a measured 3.35 (as quoted in Allen's thesis, University of Canterbury, 2008) and 4.88 (as quoted by Mock et al., Physical Review B 96, 245205, 2017), so hole barriers are probably too low. So these values are this method's, and aren't known to be a real contact's.", "properties": {}}, "notes": ["every interface is clean and at 0 K; the search lets the outer 3 to 4 Å of each crystal mix, which for a reactive metal can take up most or all of the contact, as that may be only 11 Å thick", "the search is short and can miss the lowest arrangement, and the barriers have no image lowering or band bending", "the k-mesh is shifted to leave out the zone's centre, so states at a band's very edge aren't sampled; a negative barrier means that the Fermi level lies in the band, and its size is rough", "in choosing the cells, any more or less O than a stoichiometric face has was priced at whichever end of the semiconductor's range of chemical potentials favours it least"], "caution": "Some of these results are doubtful; see the notes after them.", "electron_barrier_eV": 1.05, "hole_barrier_eV": 3.14, "hse06_band_gap_eV": 4.19, "interface_energy_J_per_m2": 1.8, "interface_energy_with_no_reservoir_J_per_m2": 1.99, "values_are": "means over the cells", "cells_without_a_result": 0, "barrier_standard_error_eV": 0.26, "barrier_standard_error_is": "from the difference between a cell's two interfaces", "chemical_potentials_against_the_elements_eV": {"Ga": -2.61, "O": -1.74, "Pd": -0.22, "Pb": -0.65}, "cells": [{"contact_face": "(110)", "contact_strains_percent": [5.5, 0.3], "area_angstrom2": 74.5, "formula": "Ga64O96Pb17Pd43", "electron_barrier_eV": 0.89, "hole_barrier_eV": 3.3, "interface_energy_J_per_m2": 1.91, "rough_electron_barriers_at_the_semiconductors_upper_and_lower_faces_from_the_field_in_its_middle_eV": [0.36, 1.41], "k_mesh": [4, 2, 1], "largest_force_eV_per_angstrom": 0.082, "relaxation_settled": true, "thickest_mixed_layer_angstrom": 0.0, "contact_atoms": 60, "contact_atoms_over_3.6_angstrom_from_the_semiconductors": 46, "structure_from_the_learned_potential": {"lattice_angstrom": [[-6.077, 0.0, 0.0], [0.0, -12.256, 0.0], [-3.027, 0.68, 38.12]], "species": ["Pd", "Pd", "Pb", "Pb", "Pd", "Pb", "Pd", "Pd", "Pd", "Pd", "Pd", "Pd", "Pb", "Pd", "Pb", "Pd", "Pb", "Pb", "Pd", "O", "O", "O", "O", "Ga", "Ga", "Ga", "Ga", "O", "O", "O", "Ga", "Ga", "Ga", "O", "Ga", "O", "O", "O", "O", "O", "O", "O", "O", "Ga", "Ga", "Ga", "Ga", "O", "O", "O", "O", "Ga", "Ga", "Ga", "Ga", "O", "O", "O", "O", "O", "O", "O", "O", "Ga", "Ga", "Ga", "Ga", "O", "O", "O", "O", "Ga", "Ga", "Ga", "Ga", "O", "O", "O", "O", "O", "O", "O", "O", "Ga", "Ga", "Ga", "Ga", "O", "O", "O", "O", "Ga", "Ga", "Ga", "Ga", "O", "O", "O", "O", "O", "O", "O", "O", "Ga", "Ga", "Ga", "Ga", "O", "O", "O", "O", "Ga", "Ga", "Ga", "Ga", "O", "O", "O", "O", "O", "O", "O", "O", "Ga", "Ga", "Ga", "Ga", "O", "O", "O", "O", "Ga", "Ga", "Ga", "Ga", "O", "O", "O", "O", "O", "O", "O", "O", "Ga", "Ga", "Ga", "Ga", "O", "O", "O", "O", "Ga", "Ga", "Ga", "Ga", "O", "O", "O", "O", "O", "O", "O", "O", "Ga", "Ga", "Ga", "Ga", "O", "O", "O", "Ga", "Ga", "Ga", "O", "O", "O", "Ga", "O", "O", "Pb", "Pd", "Pd", "Pd", "Pd", "Pb", "Pb", "Pb", "Pd", "Pd", "Pd", "Pd", "Pd", "Pd", "Pd", "Pd", "Pd", "Pb", "Pb", "Pb", "Pd", "Pd", "Pd", "Pd", "Pd", "Pd", "Pd", "Pd", "Pd", "Pb", "Pb", "Pb", "Pd", "Pd", "Pd", "Pd", "Pd", "Pd", "Pd", "Pd", "Pd"], "cartesian_positions_angstrom": [[-1.523, -11.905, -15.76], [-1.523, -3.767, -15.753], [-4.56, -7.887, -15.684], [-4.56, -11.907, -15.664], [-1.524, -7.938, -15.684], [-4.56, -3.747, -15.641], [-0.128, -5.895, -14.369], [-2.926, -5.895, -14.374], [-0.07, -1.675, -14.308], [-2.98, -1.673, -14.307], [-0.042, -9.909, -14.218], [-3.006, -9.909, -14.217], [-1.525, -3.617, -12.935], [-4.565, -11.995, -12.894], [-1.52, -11.901, -12.832], [-4.56, -8.032, -12.778], [-1.518, -7.862, -12.732], [-4.561, -5.272, -12.232], [-4.562, -2.492, -12.176], [-4.56, -12.166, -10.726], [-1.522, -12.257, -10.672], [-3.108, -5.924, -10.634], [-6.008, -5.921, -10.634], [-4.559, -8.808, -10.398], [-3.14, -2.75, -10.126], [-5.972, -2.749, -10.123], [-1.52, -8.917, -10.055], [-3.054, -9.886, -10.071], [-1.518, -3.67, -10.041], [-6.064, -9.886, -10.069], [-3.068, -11.82, -9.586], [-1.52, -5.626, -9.574], [-6.052, -11.82, -9.586], [-4.556, -3.801, -9.518], [-4.558, -5.724, -9.311], [-4.558, -7.634, -8.856], [-1.521, -7.54, -8.854], [-3.049, -1.44, -8.814], [-6.069, -1.438, -8.812], [-1.519, -11.616, -8.171], [-4.56, -11.624, -8.146], [-0.035, -5.528, -8.046], [-3.004, -5.528, -8.046], [-1.52, -1.255, -7.437], [-4.558, -1.254, -7.403], [-3.033, -7.433, -7.406], [-0.007, -7.434, -7.406], [-1.52, -3.182, -7.149], [-0.015, -9.344, -7.166], [-3.024, -9.343, -7.166], [-4.558, -3.148, -6.975], [-4.558, -10.306, -6.824], [-1.52, -10.344, -6.803], [-0.003, -4.16, -6.775], [-3.037, -4.16, -6.774], [-4.559, -7.08, -6.275], [-3.028, -0.882, -6.261], [-1.52, -7.091, -6.266], [-0.012, -0.882, -6.261], [-4.558, -10.753, -5.044], [-3.032, -4.66, -5.017], [-1.52, -10.77, -5.029], [-0.007, -4.66, -5.017], [-4.557, -7.505, -4.484], [-3.038, -1.377, -4.484], [-1.519, -7.505, -4.484], [0.0, -1.377, -4.484], [-4.557, -2.371, -4.196], [-3.038, -8.498, -4.196], [-1.519, -2.371, -4.196], [0.0, -8.498, -4.196], [-4.557, -4.28, -3.866], [-3.038, -10.408, -3.866], [-1.519, -4.28, -3.866], [0.0, -10.408, -3.866], [-4.557, -6.171, -3.178], [-3.038, -0.043, -3.178], [-1.519, -6.171, -3.178], [0.0, -0.043, -3.178], [-4.557, -10.242, -2.462], [-3.038, -4.115, -2.462], [-1.519, -10.242, -2.462], [0.0, -4.115, -2.462], [-4.557, -12.133, -1.775], [-3.038, -6.005, -1.775], [-1.519, -12.133, -1.775], [0.0, -6.005, -1.775], [-4.557, -1.787, -1.445], [-3.038, -7.915, -1.445], [-1.519, -1.787, -1.445], [0.0, -7.915, -1.445], [-4.557, -8.908, -1.156], [-3.038, -2.78, -1.156], [-1.519, -8.908, -1.156], [0.0, -2.78, -1.156], [-4.557, -5.652, -0.616], [-3.038, -11.78, -0.616], [-1.519, -5.652, -0.616], [0.0, -11.78, -0.616], [-4.557, -9.376, 0.616], [-3.038, -3.248, 0.616], [-1.519, -9.376, 0.616], [0.0, -3.248, 0.616], [-4.557, -6.119, 1.156], [-3.038, -12.247, 1.156], [-1.519, -6.119, 1.156], [0.0, -12.247, 1.156], [-4.557, -0.985, 1.445], [-3.038, -7.113, 1.445], [-1.519, -0.985, 1.445], [0.0, -7.113, 1.445], [-4.557, -2.894, 1.775], [-3.038, -9.022, 1.775], [-1.519, -2.894, 1.775], [0.0, -9.022, 1.775], [-4.557, -4.785, 2.462], [-3.038, -10.913, 2.462], [-1.519, -4.785, 2.462], [0.0, -10.913, 2.462], [-4.557, -8.857, 3.178], [-3.038, -2.729, 3.178], [-1.519, -8.857, 3.178], [0.0, -2.729, 3.178], [-4.557, -10.747, 3.866], [-3.038, -4.619, 3.866], [-1.519, -10.747, 3.866], [0.0, -4.619, 3.866], [-4.557, -0.401, 4.196], [-3.038, -6.529, 4.196], [-1.519, -0.401, 4.196], [0.0, -6.529, 4.196], [-4.557, -7.522, 4.484], [-3.038, -1.394, 4.484], [-1.519, -7.522, 4.484], [0.0, -1.394, 4.484], [-4.557, -4.272, 5.029], [-3.041, -10.384, 5.037], [-1.519, -4.288, 5.044], [0.004, -10.383, 5.037], [-4.557, -7.876, 6.317], [-3.026, -1.792, 6.28], [-1.519, -7.907, 6.276], [-0.011, -1.792, 6.28], [-4.556, -4.768, 6.765], [-1.518, -4.796, 6.783], [-6.059, -10.881, 6.785], [-3.052, -10.88, 6.785], [-4.556, -11.86, 7.166], [-1.518, -11.831, 7.172], [-3.048, -5.658, 7.316], [-6.065, -5.658, 7.315], [-1.518, -1.474, 7.424], [-4.557, -1.481, 7.415], [-3.025, -7.615, 7.495], [-0.013, -7.615, 7.494], [-4.558, -3.34, 7.96], [-1.519, -3.382, 8.006], [-6.044, -9.564, 8.097], [-3.07, -9.564, 8.097], [-1.519, -7.51, 8.772], [-4.557, -7.399, 8.95], [-3.077, -1.424, 8.96], [-6.04, -1.423, 8.962], [-1.519, -9.665, 9.328], [-3.032, -3.311, 9.361], [-0.003, -3.31, 9.36], [-4.558, -9.324, 9.631], [-1.519, -11.437, 9.91], [-4.557, -11.24, 10.025], [-4.556, -4.176, 10.244], [-4.556, -6.097, 10.343], [-3.073, -0.103, 10.378], [-6.042, -0.102, 10.38], [-1.517, -3.602, 10.478], [-2.873, -8.97, 10.606], [-0.164, -8.971, 10.607], [-1.517, -7.43, 10.637], [-2.911, -6.252, 11.204], [-0.126, -6.251, 11.203], [-1.519, -4.866, 12.362], [-2.953, -0.997, 12.615], [-0.061, -0.994, 12.618], [-0.075, -9.305, 12.74], [-2.948, -9.304, 12.739], [-4.547, -11.283, 13.828], [-4.549, -2.98, 13.872], [-4.549, -7.293, 13.877], [-1.511, -11.312, 14.034], [-1.51, -7.252, 14.039], [-1.508, -2.868, 14.109], [-3.088, -5.117, 15.231], [-6.008, -5.12, 15.234], [-3.09, -1.002, 15.436], [-6.008, -1.003, 15.438], [-3.048, -9.272, 15.423], [-6.051, -9.27, 15.425], [-1.51, -11.264, 16.818], [-1.51, -3.1, 16.812], [-1.511, -7.176, 16.767], [-4.55, -11.256, 16.818], [-4.549, -3.107, 16.736], [-4.548, -7.168, 16.745], [-6.066, -9.199, 18.214], [-6.067, -1.064, 18.228], [-6.07, -5.142, 18.128], [-3.033, -9.2, 18.215], [-3.032, -1.064, 18.228], [-3.027, -5.141, 18.13], [-4.549, -11.259, 19.601], [-4.548, -3.104, 19.569], [-4.549, -7.169, 19.6], [-1.512, -11.26, 19.639], [-1.511, -3.104, 19.621], [-1.511, -7.164, 19.601], [-3.012, -9.212, 21.032], [-3.02, -1.047, 21.024], [-3.022, -5.139, 20.969], [-6.088, -9.212, 21.033], [-6.081, -1.047, 21.026], [-6.076, -5.138, 20.967]]}, "structure_relaxed_in_r2scan": {"lattice_angstrom": [[-6.077, 0.0, 0.0], [0.0, -12.256, 0.0], [-3.029, 0.635, 38.123]], "species": ["Pd", "Pd", "Pb", "Pb", "Pd", "Pb", "Pd", "Pd", "Pd", "Pd", "Pd", "Pd", "Pb", "Pd", "Pb", "Pd", "Pb", "Pb", "Pd", "O", "O", "O", "O", "Ga", "Ga", "Ga", "Ga", "O", "O", "O", "Ga", "Ga", "Ga", "O", "Ga", "O", "O", "O", "O", "O", "O", "O", "O", "Ga", "Ga", "Ga", "Ga", "O", "O", "O", "O", "Ga", "Ga", "Ga", "Ga", "O", "O", "O", "O", "O", "O", "O", "O", "Ga", "Ga", "Ga", "Ga", "O", "O", "O", "O", "Ga", "Ga", "Ga", "Ga", "O", "O", "O", "O", "O", "O", "O", "O", "Ga", "Ga", "Ga", "Ga", "O", "O", "O", "O", "Ga", "Ga", "Ga", "Ga", "O", "O", "O", "O", "O", "O", "O", "O", "Ga", "Ga", "Ga", "Ga", "O", "O", "O", "O", "Ga", "Ga", "Ga", "Ga", "O", "O", "O", "O", "O", "O", "O", "O", "Ga", "Ga", "Ga", "Ga", "O", "O", "O", "O", "Ga", "Ga", "Ga", "Ga", "O", "O", "O", "O", "O", "O", "O", "O", "Ga", "Ga", "Ga", "Ga", "O", "O", "O", "O", "Ga", "Ga", "Ga", "Ga", "O", "O", "O", "O", "O", "O", "O", "O", "Ga", "Ga", "Ga", "Ga", "O", "O", "O", "Ga", "Ga", "Ga", "O", "O", "O", "Ga", "O", "O", "Pb", "Pd", "Pd", "Pd", "Pd", "Pb", "Pb", "Pb", "Pd", "Pd", "Pd", "Pd", "Pd", "Pd", "Pd", "Pd", "Pd", "Pb", "Pb", "Pb", "Pd", "Pd", "Pd", "Pd", "Pd", "Pd", "Pd", "Pd", "Pd", "Pb", "Pb", "Pb", "Pd", "Pd", "Pd", "Pd", "Pd", "Pd", "Pd", "Pd", "Pd"], "cartesian_positions_angstrom": [[-1.521, -11.829, -15.726], [-1.521, -3.686, -15.8], [-4.56, -7.839, -15.685], [-4.56, -11.85, -15.666], [-1.521, -7.877, -15.664], [-4.56, -3.716, -15.682], [-0.118, -5.814, -14.356], [-2.924, -5.814, -14.356], [-0.056, -1.644, -14.332], [-2.986, -1.644, -14.333], [-0.032, -9.854, -14.184], [-3.01, -9.854, -14.184], [-1.521, -3.561, -13.042], [-4.559, -11.939, -12.916], [-1.521, -11.911, -12.839], [-4.559, -7.946, -12.749], [-1.521, -7.838, -12.757], [-4.559, -5.116, -12.224], [-4.558, -2.36, -12.1], [-4.558, -12.158, -10.718], [-1.52, -12.26, -10.669], [-3.117, -5.918, -10.653], [-6.0, -5.918, -10.653], [-4.558, -8.846, -10.382], [-3.149, -2.772, -10.087], [-5.968, -2.772, -10.086], [-1.52, -8.893, -10.115], [-3.046, -9.891, -10.03], [-1.52, -3.686, -10.045], [-6.07, -9.891, -10.029], [-3.062, -11.821, -9.587], [-1.52, -5.642, -9.591], [-6.055, -11.821, -9.587], [-4.558, -3.822, -9.458], [-4.558, -5.74, -9.326], [-4.558, -7.64, -8.845], [-1.52, -7.545, -8.854], [-3.048, -1.442, -8.788], [-6.068, -1.441, -8.788], [-1.52, -11.62, -8.155], [-4.558, -11.623, -8.136], [-0.037, -5.533, -8.047], [-3.002, -5.533, -8.047], [-1.52, -1.247, -7.434], [-4.558, -1.242, -7.399], [-3.03, -7.431, -7.416], [-0.009, -7.431, -7.416], [-1.519, -3.179, -7.13], [-0.013, -9.335, -7.136], [-3.025, -9.335, -7.136], [-4.558, -3.14, -6.947], [-4.558, -10.302, -6.826], [-1.519, -10.338, -6.807], [0.001, -4.161, -6.783], [-3.04, -4.161, -6.783], [-4.558, -7.082, -6.27], [-3.026, -0.878, -6.25], [-1.519, -7.094, -6.26], [-0.012, -0.878, -6.25], [-4.558, -10.743, -5.035], [-3.032, -4.648, -5.012], [-1.519, -10.758, -5.021], [-0.007, -4.648, -5.012], [-4.557, -7.505, -4.484], [-3.038, -1.377, -4.484], [-1.519, -7.505, -4.484], [0.0, -1.377, -4.484], [-4.557, -2.371, -4.196], [-3.038, -8.498, -4.196], [-1.519, -2.371, -4.196], [0.0, -8.498, -4.196], [-4.557, -4.28, -3.866], [-3.038, -10.408, -3.866], [-1.519, -4.28, -3.866], [0.0, -10.408, -3.866], [-4.557, -6.171, -3.178], [-3.038, -0.043, -3.178], [-1.519, -6.171, -3.178], [0.0, -0.043, -3.178], [-4.557, -10.242, -2.462], [-3.038, -4.115, -2.462], [-1.519, -10.242, -2.462], [0.0, -4.115, -2.462], [-4.557, -12.133, -1.775], [-3.038, -6.005, -1.775], [-1.519, -12.133, -1.775], [0.0, -6.005, -1.775], [-4.557, -1.787, -1.445], [-3.038, -7.915, -1.445], [-1.519, -1.787, -1.445], [0.0, -7.915, -1.445], [-4.557, -8.908, -1.156], [-3.038, -2.78, -1.156], [-1.519, -8.908, -1.156], [0.0, -2.78, -1.156], [-4.557, -5.652, -0.616], [-3.038, -11.78, -0.616], [-1.519, -5.652, -0.616], [0.0, -11.78, -0.616], [-4.557, -9.376, 0.616], [-3.038, -3.248, 0.616], [-1.519, -9.376, 0.616], [0.0, -3.248, 0.616], [-4.557, -6.119, 1.156], [-3.038, -12.247, 1.156], [-1.519, -6.119, 1.156], [0.0, -12.247, 1.156], [-4.557, -0.985, 1.445], [-3.038, -7.113, 1.445], [-1.519, -0.985, 1.445], [0.0, -7.113, 1.445], [-4.557, -2.894, 1.775], [-3.038, -9.022, 1.775], [-1.519, -2.894, 1.775], [0.0, -9.022, 1.775], [-4.557, -4.785, 2.462], [-3.038, -10.913, 2.462], [-1.519, -4.785, 2.462], [0.0, -10.913, 2.462], [-4.557, -8.857, 3.178], [-3.038, -2.729, 3.178], [-1.519, -8.857, 3.178], [0.0, -2.729, 3.178], [-4.557, -10.747, 3.866], [-3.038, -4.619, 3.866], [-1.519, -10.747, 3.866], [0.0, -4.619, 3.866], [-4.557, -0.401, 4.196], [-3.038, -6.529, 4.196], [-1.519, -0.401, 4.196], [0.0, -6.529, 4.196], [-4.557, -7.522, 4.484], [-3.038, -1.394, 4.484], [-1.519, -7.522, 4.484], [0.0, -1.394, 4.484], [-4.557, -4.286, 5.018], [-3.042, -10.401, 5.03], [-1.519, -4.3, 5.034], [0.003, -10.401, 5.03], [-4.557, -7.901, 6.303], [-3.025, -1.804, 6.27], [-1.519, -7.929, 6.262], [-0.013, -1.804, 6.27], [-4.557, -4.785, 6.761], [-1.519, -4.808, 6.78], [-6.062, -10.893, 6.788], [-3.053, -10.893, 6.788], [-4.557, -11.876, 7.136], [-1.519, -11.848, 7.14], [-3.047, -5.687, 7.271], [-6.067, -5.687, 7.271], [-1.519, -1.488, 7.436], [-4.557, -1.5, 7.418], [-3.023, -7.64, 7.493], [-0.014, -7.64, 7.493], [-4.557, -3.365, 7.944], [-1.519, -3.408, 8.004], [-6.05, -9.574, 8.087], [-3.063, -9.574, 8.087], [-1.518, -7.515, 8.755], [-4.556, -7.41, 8.924], [-3.07, -1.438, 8.929], [-6.043, -1.438, 8.929], [-1.518, -9.697, 9.343], [-3.03, -3.312, 9.363], [-0.006, -3.312, 9.363], [-4.556, -9.34, 9.637], [-1.518, -11.468, 9.889], [-4.556, -11.247, 9.994], [-4.556, -4.169, 10.238], [-4.556, -6.096, 10.316], [-3.08, -0.122, 10.399], [-6.034, -0.122, 10.398], [-1.518, -3.61, 10.477], [-2.877, -8.985, 10.597], [-0.159, -8.985, 10.597], [-1.518, -7.448, 10.626], [-2.902, -6.239, 11.141], [-0.133, -6.239, 11.14], [-1.516, -4.9, 12.339], [-2.923, -0.97, 12.659], [-0.102, -0.97, 12.66], [-0.124, -9.226, 12.768], [-2.903, -9.226, 12.767], [-4.551, -11.224, 13.748], [-4.551, -2.893, 13.88], [-4.552, -7.316, 13.926], [-1.513, -11.289, 14.067], [-1.513, -7.172, 14.078], [-1.512, -2.934, 14.103], [-3.127, -5.09, 15.247], [-5.975, -5.09, 15.248], [-3.077, -1.0, 15.445], [-6.024, -1.0, 15.445], [-3.027, -9.236, 15.452], [-6.074, -9.236, 15.452], [-1.512, -11.243, 16.836], [-1.512, -3.074, 16.835], [-1.512, -7.152, 16.806], [-4.55, -11.234, 16.768], [-4.55, -3.084, 16.729], [-4.55, -7.15, 16.764], [-6.07, -9.195, 18.241], [-6.068, -1.027, 18.23], [-6.073, -5.117, 18.146], [-3.03, -9.196, 18.241], [-3.032, -1.027, 18.23], [-3.028, -5.117, 18.146], [-4.55, -11.228, 19.598], [-4.55, -3.082, 19.539], [-4.55, -7.157, 19.615], [-1.512, -11.229, 19.646], [-1.512, -3.073, 19.628], [-1.512, -7.154, 19.622], [-3.019, -9.197, 21.061], [-3.027, -1.008, 21.021], [-3.037, -5.128, 20.973], [-6.082, -9.197, 21.061], [-6.073, -1.008, 21.021], [-6.063, -5.128, 20.973]]}}, {"contact_face": "(100)", "contact_strains_percent": [6.4, 5.5], "area_angstrom2": 74.5, "formula": "Ga64O96Pb16Pd40", "electron_barrier_eV": 1.21, "hole_barrier_eV": 2.98, "interface_energy_J_per_m2": 1.69, "k_mesh": [4, 2, 1], "largest_force_eV_per_angstrom": 0.028, "relaxation_settled": true, "thickest_mixed_layer_angstrom": 0.0, "contact_atoms": 56, "contact_atoms_over_3.6_angstrom_from_the_semiconductors": 40, "structure_from_the_learned_potential": {"lattice_angstrom": [[-6.077, 0.0, 0.0], [0.0, -12.256, 0.0], [0.003, 0.42, 36.386]], "species": ["Pd", "Pd", "Pd", "Pd", "Pd", "Pd", "Pd", "Pd", "Pd", "Pd", "Pb", "Pb", "Pd", "Pd", "Pb", "Pb", "O", "O", "O", "O", "Ga", "Ga", "Ga", "Ga", "O", "O", "O", "O", "Ga", "Ga", "Ga", "Ga", "O", "O", "O", "O", "O", "O", "O", "O", "Ga", "Ga", "Ga", "Ga", "O", "O", "O", "O", "Ga", "Ga", "Ga", "Ga", "O", "O", "O", "O", "O", "O", "O", "O", "Ga", "Ga", "Ga", "Ga", "O", "O", "O", "O", "Ga", "Ga", "Ga", "Ga", "O", "O", "O", "O", "O", "O", "O", "O", "Ga", "Ga", "Ga", "Ga", "O", "O", "O", "O", "Ga", "Ga", "Ga", "Ga", "O", "O", "O", "O", "O", "O", "O", "O", "Ga", "Ga", "Ga", "Ga", "O", "O", "O", "O", "Ga", "Ga", "Ga", "Ga", "O", "O", "O", "O", "O", "O", "O", "O", "Ga", "Ga", "Ga", "Ga", "O", "O", "O", "O", "Ga", "Ga", "Ga", "Ga", "O", "O", "O", "O", "O", "O", "O", "O", "Ga", "Ga", "Ga", "Ga", "O", "O", "O", "O", "Ga", "Ga", "Ga", "Ga", "O", "O", "O", "O", "O", "O", "O", "O", "Ga", "Ga", "Ga", "Ga", "O", "O", "O", "O", "Ga", "Ga", "Ga", "Ga", "O", "O", "O", "O", "Pb", "Pd", "Pb", "Pd", "Pb", "Pb", "Pd", "Pd", "Pd", "Pd", "Pd", "Pd", "Pd", "Pd", "Pd", "Pd", "Pd", "Pd", "Pd", "Pd", "Pb", "Pb", "Pb", "Pb", "Pd", "Pd", "Pd", "Pd", "Pd", "Pd", "Pd", "Pd", "Pd", "Pd", "Pd", "Pd", "Pb", "Pb", "Pb", "Pb"], "cartesian_positions_angstrom": [[-3.787, -9.187, -14.523], [-0.785, -3.056, -14.523], [-3.859, -3.114, -14.409], [-0.714, -9.243, -14.409], [-0.824, -6.264, -14.389], [-3.753, -0.135, -14.391], [-0.732, -0.139, -14.358], [-3.842, -6.271, -14.357], [-5.542, -4.552, -12.632], [-5.106, -10.68, -12.628], [-2.38, -4.715, -12.555], [-2.192, -10.844, -12.555], [-2.315, -1.807, -12.426], [-2.265, -7.939, -12.417], [-5.437, -7.585, -12.422], [-5.213, -1.456, -12.422], [-2.882, -6.029, -10.722], [-1.679, -12.157, -10.722], [-4.694, -12.044, -10.712], [-5.945, -5.92, -10.712], [-2.927, -2.666, -10.211], [-1.632, -8.797, -10.208], [-4.63, -8.957, -10.088], [-6.001, -2.832, -10.083], [-4.422, -3.754, -9.946], [-0.136, -9.878, -9.945], [-1.462, -3.782, -9.858], [-3.097, -9.91, -9.848], [-0.124, -11.81, -9.556], [-4.437, -5.684, -9.555], [-1.409, -5.704, -9.507], [-3.153, -11.832, -9.508], [-4.537, -7.575, -8.85], [-0.026, -1.447, -8.85], [-1.489, -7.565, -8.817], [-3.07, -1.436, -8.819], [-3.024, -5.516, -8.119], [-1.534, -11.645, -8.119], [-6.044, -5.507, -8.111], [-4.59, -11.636, -8.109], [-6.056, -7.398, -7.405], [-4.581, -1.27, -7.406], [-3.018, -7.399, -7.402], [-1.542, -1.271, -7.402], [-4.579, -3.189, -7.141], [-6.056, -9.316, -7.141], [-1.534, -3.186, -7.122], [-3.025, -9.314, -7.119], [-3.057, -4.177, -6.808], [-1.502, -10.305, -6.809], [-0.017, -4.182, -6.792], [-4.542, -10.309, -6.792], [-4.542, -7.045, -6.266], [-3.056, -0.914, -6.263], [-1.503, -7.04, -6.263], [-0.017, -0.92, -6.266], [-4.556, -10.776, -5.029], [-3.042, -4.642, -5.038], [-1.516, -10.77, -5.038], [-0.002, -4.648, -5.029], [-4.557, -7.505, -4.484], [-3.038, -1.377, -4.484], [-1.519, -7.505, -4.484], [0.0, -1.377, -4.484], [-4.557, -2.371, -4.196], [-3.038, -8.498, -4.196], [-1.519, -2.371, -4.196], [0.0, -8.498, -4.196], [-4.557, -4.28, -3.866], [-3.038, -10.408, -3.866], [-1.519, -4.28, -3.866], [0.0, -10.408, -3.866], [-4.557, -6.171, -3.178], [-3.038, -0.043, -3.178], [-1.519, -6.171, -3.178], [0.0, -0.043, -3.178], [-4.557, -10.242, -2.462], [-3.038, -4.115, -2.462], [-1.519, -10.242, -2.462], [0.0, -4.115, -2.462], [-4.557, -12.133, -1.775], [-3.038, -6.005, -1.775], [-1.519, -12.133, -1.775], [0.0, -6.005, -1.775], [-4.557, -1.787, -1.445], [-3.038, -7.915, -1.445], [-1.519, -1.787, -1.445], [0.0, -7.915, -1.445], [-4.557, -8.908, -1.156], [-3.038, -2.78, -1.156], [-1.519, -8.908, -1.156], [0.0, -2.78, -1.156], [-4.557, -5.652, -0.616], [-3.038, -11.78, -0.616], [-1.519, -5.652, -0.616], [0.0, -11.78, -0.616], [-4.557, -9.376, 0.616], [-3.038, -3.248, 0.616], [-1.519, -9.376, 0.616], [0.0, -3.248, 0.616], [-4.557, -6.119, 1.156], [-3.038, -12.247, 1.156], [-1.519, -6.119, 1.156], [0.0, -12.247, 1.156], [-4.557, -0.985, 1.445], [-3.038, -7.113, 1.445], [-1.519, -0.985, 1.445], [0.0, -7.113, 1.445], [-4.557, -2.894, 1.775], [-3.038, -9.022, 1.775], [-1.519, -2.894, 1.775], [0.0, -9.022, 1.775], [-4.557, -4.785, 2.462], [-3.038, -10.913, 2.462], [-1.519, -4.785, 2.462], [0.0, -10.913, 2.462], [-4.557, -8.857, 3.178], [-3.038, -2.729, 3.178], [-1.519, -8.857, 3.178], [0.0, -2.729, 3.178], [-4.557, -10.747, 3.866], [-3.038, -4.619, 3.866], [-1.519, -10.747, 3.866], [0.0, -4.619, 3.866], [-4.557, -0.401, 4.196], [-3.038, -6.529, 4.196], [-1.519, -0.401, 4.196], [0.0, -6.529, 4.196], [-4.557, -7.522, 4.484], [-3.038, -1.394, 4.484], [-1.519, -7.522, 4.484], [0.0, -1.394, 4.484], [-4.556, -4.249, 5.029], [-3.042, -10.383, 5.038], [-1.515, -4.255, 5.038], [-0.001, -10.377, 5.029], [-4.541, -7.98, 6.267], [-3.054, -1.858, 6.263], [-1.502, -7.985, 6.263], [-0.017, -1.852, 6.266], [-4.54, -4.717, 6.792], [-0.014, -10.845, 6.792], [-3.054, -10.85, 6.808], [-1.5, -4.722, 6.808], [-3.023, -5.713, 7.117], [-1.532, -11.84, 7.119], [-4.577, -11.837, 7.139], [-6.055, -5.71, 7.138], [-1.54, -1.499, 7.402], [-3.018, -7.627, 7.402], [-4.58, -1.5, 7.404], [-6.054, -7.628, 7.405], [-4.592, -3.389, 8.107], [-6.043, -9.518, 8.109], [-1.533, -3.382, 8.118], [-3.024, -9.51, 8.119], [-1.488, -7.462, 8.816], [-3.071, -1.335, 8.816], [-0.023, -1.322, 8.852], [-4.535, -7.449, 8.852], [-3.151, -3.195, 9.505], [-1.408, -9.322, 9.506], [-4.437, -9.343, 9.554], [-0.121, -3.216, 9.553], [-3.092, -5.117, 9.846], [-1.462, -11.245, 9.851], [-4.424, -11.274, 9.946], [-0.134, -5.148, 9.947], [-6.004, -12.198, 10.094], [-4.627, -6.068, 10.093], [-1.629, -6.229, 10.203], [-2.928, -0.1, 10.202], [-4.69, -2.985, 10.711], [-5.945, -9.107, 10.712], [-1.678, -2.87, 10.722], [-2.881, -8.999, 10.724], [-5.202, -1.323, 12.415], [-2.254, -7.097, 12.412], [-5.426, -7.451, 12.418], [-2.305, -0.976, 12.409], [-2.181, -4.193, 12.548], [-2.372, -10.321, 12.548], [-5.097, -4.368, 12.618], [-5.537, -10.487, 12.623], [-0.719, -2.643, 14.353], [-3.837, -8.771, 14.356], [-0.815, -8.774, 14.386], [-3.746, -2.652, 14.385], [-0.706, -5.796, 14.405], [-3.851, -11.926, 14.402], [-0.777, -11.982, 14.517], [-3.781, -5.851, 14.52], [-2.298, -1.208, 16.343], [-5.313, -10.347, 16.263], [-2.263, -7.333, 16.344], [-5.325, -4.218, 16.268], [-5.3, -1.2, 16.315], [-2.302, -10.362, 16.266], [-5.337, -7.326, 16.316], [-2.257, -4.231, 16.267], [-0.762, -2.728, 18.217], [-3.805, -11.868, 18.174], [-0.759, -8.88, 18.205], [-3.803, -5.763, 18.169], [-0.76, -11.891, 18.168], [-3.801, -8.856, 18.214], [-0.759, -5.739, 18.178], [-3.804, -2.751, 18.208], [-2.301, -1.156, 20.038], [-5.325, -10.401, 20.116], [-2.265, -7.287, 20.038], [-5.316, -4.275, 20.12], [-5.302, -1.166, 20.064], [-2.261, -10.389, 20.111], [-5.34, -7.295, 20.064], [-2.305, -4.261, 20.113]]}, "structure_relaxed_in_r2scan": {"lattice_angstrom": [[-6.077, 0.0, 0.0], [0.0, -12.256, 0.0], [0.002, 0.481, 36.383]], "species": ["Pd", "Pd", "Pd", "Pd", "Pd", "Pd", "Pd", "Pd", "Pd", "Pd", "Pb", "Pb", "Pd", "Pd", "Pb", "Pb", "O", "O", "O", "O", "Ga", "Ga", "Ga", "Ga", "O", "O", "O", "O", "Ga", "Ga", "Ga", "Ga", "O", "O", "O", "O", "O", "O", "O", "O", "Ga", "Ga", "Ga", "Ga", "O", "O", "O", "O", "Ga", "Ga", "Ga", "Ga", "O", "O", "O", "O", "O", "O", "O", "O", "Ga", "Ga", "Ga", "Ga", "O", "O", "O", "O", "Ga", "Ga", "Ga", "Ga", "O", "O", "O", "O", "O", "O", "O", "O", "Ga", "Ga", "Ga", "Ga", "O", "O", "O", "O", "Ga", "Ga", "Ga", "Ga", "O", "O", "O", "O", "O", "O", "O", "O", "Ga", "Ga", "Ga", "Ga", "O", "O", "O", "O", "Ga", "Ga", "Ga", "Ga", "O", "O", "O", "O", "O", "O", "O", "O", "Ga", "Ga", "Ga", "Ga", "O", "O", "O", "O", "Ga", "Ga", "Ga", "Ga", "O", "O", "O", "O", "O", "O", "O", "O", "Ga", "Ga", "Ga", "Ga", "O", "O", "O", "O", "Ga", "Ga", "Ga", "Ga", "O", "O", "O", "O", "O", "O", "O", "O", "Ga", "Ga", "Ga", "Ga", "O", "O", "O", "O", "Ga", "Ga", "Ga", "Ga", "O", "O", "O", "O", "Pb", "Pd", "Pb", "Pd", "Pb", "Pb", "Pd", "Pd", "Pd", "Pd", "Pd", "Pd", "Pd", "Pd", "Pd", "Pd", "Pd", "Pd", "Pd", "Pd", "Pb", "Pb", "Pb", "Pb", "Pd", "Pd", "Pd", "Pd", "Pd", "Pd", "Pd", "Pd", "Pd", "Pd", "Pd", "Pd", "Pb", "Pb", "Pb", "Pb"], "cartesian_positions_angstrom": [[-3.812, -9.235, -14.527], [-0.75, -3.106, -14.527], [-3.858, -3.167, -14.428], [-0.704, -9.296, -14.428], [-0.828, -6.299, -14.432], [-3.734, -0.17, -14.431], [-0.719, -0.178, -14.387], [-3.843, -6.306, -14.387], [-5.577, -4.662, -12.625], [-5.061, -10.79, -12.624], [-2.397, -4.766, -12.59], [-2.165, -10.894, -12.59], [-2.315, -1.836, -12.473], [-2.247, -7.964, -12.473], [-5.409, -7.667, -12.478], [-5.23, -1.539, -12.478], [-2.892, -5.995, -10.698], [-1.667, -12.123, -10.696], [-4.704, -12.085, -10.711], [-5.932, -5.956, -10.71], [-2.945, -2.666, -10.224], [-1.614, -8.794, -10.224], [-4.608, -8.932, -10.081], [-6.027, -2.804, -10.08], [-4.452, -3.733, -9.911], [-0.108, -9.86, -9.911], [-1.472, -3.783, -9.859], [-3.087, -9.912, -9.859], [-0.125, -11.794, -9.556], [-4.433, -5.666, -9.556], [-1.402, -5.702, -9.523], [-3.159, -11.83, -9.523], [-4.527, -7.564, -8.821], [-0.033, -1.435, -8.821], [-1.488, -7.56, -8.809], [-3.07, -1.432, -8.809], [-3.026, -5.501, -8.1], [-1.532, -11.629, -8.101], [-6.046, -5.496, -8.105], [-4.589, -11.623, -8.103], [-6.054, -7.382, -7.413], [-4.581, -1.254, -7.413], [-3.016, -7.377, -7.408], [-1.542, -1.25, -7.408], [-4.58, -3.17, -7.108], [-6.055, -9.298, -7.109], [-1.532, -3.167, -7.098], [-3.025, -9.295, -7.098], [-3.056, -4.157, -6.81], [-1.502, -10.286, -6.811], [-0.017, -4.167, -6.796], [-4.541, -10.294, -6.796], [-4.542, -7.036, -6.254], [-3.057, -0.905, -6.254], [-1.501, -7.033, -6.254], [-0.015, -0.909, -6.254], [-4.555, -10.759, -5.023], [-3.041, -4.623, -5.03], [-1.516, -10.75, -5.031], [-0.002, -4.631, -5.023], [-4.557, -7.505, -4.484], [-3.038, -1.377, -4.484], [-1.519, -7.505, -4.484], [0.0, -1.377, -4.484], [-4.557, -2.371, -4.196], [-3.038, -8.498, -4.196], [-1.519, -2.371, -4.196], [0.0, -8.498, -4.196], [-4.557, -4.28, -3.866], [-3.038, -10.408, -3.866], [-1.519, -4.28, -3.866], [0.0, -10.408, -3.866], [-4.557, -6.171, -3.178], [-3.038, -0.043, -3.178], [-1.519, -6.171, -3.178], [0.0, -0.043, -3.178], [-4.557, -10.242, -2.462], [-3.038, -4.115, -2.462], [-1.519, -10.242, -2.462], [0.0, -4.115, -2.462], [-4.557, -12.133, -1.775], [-3.038, -6.005, -1.775], [-1.519, -12.133, -1.775], [0.0, -6.005, -1.775], [-4.557, -1.787, -1.445], [-3.038, -7.915, -1.445], [-1.519, -1.787, -1.445], [0.0, -7.915, -1.445], [-4.557, -8.908, -1.156], [-3.038, -2.78, -1.156], [-1.519, -8.908, -1.156], [0.0, -2.78, -1.156], [-4.557, -5.652, -0.616], [-3.038, -11.78, -0.616], [-1.519, -5.652, -0.616], [0.0, -11.78, -0.616], [-4.557, -9.376, 0.616], [-3.038, -3.248, 0.616], [-1.519, -9.376, 0.616], [0.0, -3.248, 0.616], [-4.557, -6.119, 1.156], [-3.038, -12.247, 1.156], [-1.519, -6.119, 1.156], [0.0, -12.247, 1.156], [-4.557, -0.985, 1.445], [-3.038, -7.113, 1.445], [-1.519, -0.985, 1.445], [0.0, -7.113, 1.445], [-4.557, -2.894, 1.775], [-3.038, -9.022, 1.775], [-1.519, -2.894, 1.775], [0.0, -9.022, 1.775], [-4.557, -4.785, 2.462], [-3.038, -10.913, 2.462], [-1.519, -4.785, 2.462], [0.0, -10.913, 2.462], [-4.557, -8.857, 3.178], [-3.038, -2.729, 3.178], [-1.519, -8.857, 3.178], [0.0, -2.729, 3.178], [-4.557, -10.747, 3.866], [-3.038, -4.619, 3.866], [-1.519, -10.747, 3.866], [0.0, -4.619, 3.866], [-4.557, -0.401, 4.196], [-3.038, -6.529, 4.196], [-1.519, -0.401, 4.196], [0.0, -6.529, 4.196], [-4.557, -7.522, 4.484], [-3.038, -1.394, 4.484], [-1.519, -7.522, 4.484], [0.0, -1.394, 4.484], [-4.555, -4.268, 5.023], [-3.041, -10.405, 5.03], [-1.516, -4.277, 5.03], [-0.002, -10.396, 5.023], [-4.542, -7.992, 6.254], [-3.057, -1.868, 6.254], [-1.501, -7.996, 6.254], [-0.016, -1.864, 6.254], [-4.54, -4.735, 6.796], [-0.017, -10.863, 6.795], [-3.056, -10.871, 6.81], [-1.502, -4.744, 6.81], [-3.025, -5.734, 7.097], [-1.532, -11.861, 7.098], [-4.579, -11.859, 7.108], [-6.055, -5.731, 7.108], [-1.541, -1.523, 7.408], [-3.016, -7.651, 7.408], [-4.581, -1.519, 7.412], [-6.053, -7.647, 7.412], [-4.589, -3.405, 8.103], [-6.045, -9.533, 8.102], [-1.532, -3.4, 8.099], [-3.026, -9.528, 8.1], [-1.487, -7.471, 8.808], [-3.071, -1.343, 8.808], [-0.031, -1.338, 8.822], [-4.527, -7.465, 8.822], [-3.158, -3.2, 9.522], [-1.399, -9.328, 9.522], [-4.431, -9.362, 9.555], [-0.127, -3.234, 9.554], [-3.088, -5.119, 9.856], [-1.47, -11.247, 9.857], [-4.448, -11.297, 9.909], [-0.11, -5.169, 9.909], [-6.024, -12.226, 10.084], [-4.61, -6.097, 10.084], [-1.615, -6.236, 10.219], [-2.942, -0.109, 10.219], [-4.705, -2.95, 10.71], [-5.93, -9.077, 10.711], [-1.669, -2.906, 10.699], [-2.889, -9.034, 10.698], [-5.228, -1.253, 12.474], [-2.248, -7.089, 12.459], [-5.407, -7.381, 12.475], [-2.311, -0.962, 12.459], [-2.164, -4.157, 12.587], [-2.394, -10.284, 12.587], [-5.059, -4.268, 12.616], [-5.576, -10.394, 12.618], [-0.715, -2.621, 14.379], [-3.843, -8.747, 14.38], [-0.825, -8.754, 14.424], [-3.734, -2.628, 14.424], [-0.705, -5.76, 14.421], [-3.853, -11.889, 14.421], [-0.749, -11.949, 14.52], [-3.809, -5.819, 14.52], [-2.286, -1.174, 16.343], [-5.314, -10.328, 16.274], [-2.272, -7.3, 16.343], [-5.322, -4.199, 16.275], [-5.296, -1.162, 16.332], [-2.298, -10.354, 16.272], [-5.339, -7.289, 16.333], [-2.261, -4.226, 16.273], [-0.762, -2.712, 18.194], [-3.795, -11.831, 18.188], [-0.763, -8.873, 18.187], [-3.797, -5.737, 18.183], [-0.762, -11.865, 18.182], [-3.797, -8.84, 18.193], [-0.764, -5.703, 18.189], [-3.796, -2.745, 18.188], [-2.287, -1.147, 20.033], [-5.321, -10.377, 20.1], [-2.272, -7.276, 20.033], [-5.315, -4.249, 20.102], [-5.296, -1.157, 20.045], [-2.261, -10.348, 20.104], [-5.34, -7.286, 20.045], [-2.298, -4.22, 20.104]]}}], "notes_on_the_results": {"notes": ["the search could add or remove atoms at the chemical potentials given, as if from a reservoir, and the interface energy includes what that gained; had the two crystals been their only source, with pure elements left over, the same cells would give 1.99 J/m², or less if those elements reacted in turn", "the valence edge is the highest level on the k-mesh, without spin–orbit coupling, so the gap and the hole barrier may be a little over this method's converged values"]}, "run_times": ["structure search with the learned potential PET-MAD, 2 runs (216 to 220 atoms): 1,071 to 1,087 s each on 16 vCPUs (AMD EPYC).", "r²SCAN relaxation, 2 runs (216 to 220 atoms): 499 to 560 s each on 16 vCPUs (AMD EPYC).", "r²SCAN single point (220 atoms): 748 s on 16 vCPUs (AMD EPYC).", "r²SCAN single point (216 atoms): 372 s on 16 vCPUs (AMD EPYC)."]}